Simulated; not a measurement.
{"formula": "Sn2SeS3", "space_group": "Cm", "property": "one free layer's structure and bands, and the energy to peel it off the crystal", "method": {"name": "r²SCAN+rVV10, with HSE06 for the gap that is marked so", "program": "dft", "known_error": "In our tests its exfoliation energies lay within the wide scatter of measurements for three crystals and 35% under the one measurement for a fourth, the gaps of 11 monolayers were on average a fifth narrower than tunnelling spectra give on a substrate (which itself narrows them), and the ionisation energies of three dichalcogenides were within 0.15 eV of the usual values on a substrate, so that with the narrow gaps their affinities came out 0.4 to 0.6 eV too large, while wide-gap BN's ionisation energy was 1.5 eV too small. Those tests were all without HSE06."}, "notes": ["X lies along the layer's a, and Y along its b.", "The layer is polar, so its ionisation energies and affinities are for its lower face and then its upper one, by the heights in its structure.", "The layer's other figures leave out spin–orbit coupling.", "The shortest contact between the crystal's layers is Se–S.", "The layer was relaxed with about 14 Å of vacuum between its images, keeping its symmetry, and wasn't tested for distortions or unstable vibrations. Its cell is converged to about 0.3% by its stress, with any steps made between relaxations in fixed cells.", "The space group and the ground state are the bulk crystal's, as are the sizes of the errors in the later notes, though their warnings about the method hold for the layer too.", "The remaining notes are on the crystal's structure and ground state.", "The gap in r²SCAN+rVV10 is typically 20 to 30% too narrow, by our tests."], "caution": "Some of these results are doubtful; see the notes after them.", "values": {"exfoliation_energy_meV_per_Å2": 16.2, "exfoliation_energy_meV_per_atom": 64, "layer_band_gap_eV": 1.44, "layer_gap_is_direct": null, "layer_least_direct_gap_eV": 1.52, "layer_least_direct_gap_at": "Γ", "layer_band_gap_hse06_eV": 1.89, "layer_band_gap_with_spin_orbit_eV": 1.44, "layer_ionisation_energy_eV": [6.77, 6.59], "layer_electron_affinity_eV": [5.33, 5.15], "layer_step_in_vacuum_level_eV": 0.18, "layer_magnetic_order": "none", "layer_thickness_between_outermost_nuclei_Å": 3.07, "layer_strain_when_freed_percent": -0.2, "layer_spacing_in_the_crystal_Å": 6.05, "shortest_contact_between_layers_Å": 3.67}, "structure": {"free_layer": {"layer_group_in_its_standard_setting": "pm11", "cell": {"a": 3.697, "b": 6.396, "gamma": 90.0}, "columns": ["element", "x", "y", "height_Å"], "atoms": [["Sn", 0.0, 0.0846, -0.078], ["Sn", 0.5, 0.5816, -0.078], ["Se", 0.0, 0.7496, 1.537], ["S", 0.0, 0.4168, -1.537], ["S", 0.5, 0.9158, -1.53], ["S", 0.5, 0.2504, 1.37]], "relaxed_in": "r²SCAN+rVV10"}, "bulk_crystal": {"cell": {"a": 13.688, "b": 3.704, "c": 6.407, "beta": 117.83}, "sites": [["Sn", "2a", 0, 0, 0], ["Sn", "2a", 0.5004, 0, 0.4974], ["Se", "2a", 0.1332, 0, 0.7982], ["S", "2a", 0.3799, 0, 0.711], ["S", "2a", 0.6196, 0, 0.2848], ["S", "2a", 0.8798, 0, 0.2128]], "relaxed_in": "r²SCAN+rVV10", "starting_structure": "a calculated one from the Open Quantum Materials Database"}}, "ground_state": {"method": "r²SCAN+rVV10", "program": "dft", "energy_above_hull_meV_per_atom": 7, "magnetic_order": "none"}, "notes_on_the_results": {"notes": ["The layer's gap comes out indirect, with its valence top at a point 0.5 of the way from Γ to Y and its conduction bottom at S, but by under 0.1 eV, too little for the method to settle.", "In HSE06, by the DFT code, at the same positions and without spin–orbit coupling or a dipole correction, the layer's gap is 1.89 eV, direct or nearly so. The crystal's gap in HSE06 is 1.83 eV.", "In the DFT code's r²SCAN+rVV10, with no dipole correction, the layer's gap is 1.44 eV with spin–orbit coupling and 1.44 eV without.", "The remaining notes are on the crystal's structure and ground state.", "The crystal's relaxation moved far from the starting structure."]}, "run_times": {"this_property": ["r²SCAN+rVV10 single point, 12 runs (6 atoms): from 9 s (16 k-points, cell with vacuum) to 15 s (120 k-points) on 4 vCPUs (AMD EPYC), summing to 2.7 min.", "r²SCAN+rVV10 relaxation in a fixed cell, 4 runs (6 atoms, 24 k-points, cell with vacuum, 4 steps): 15 to 18 s each on 4 vCPUs (AMD EPYC), summing to 67 s.", "r²SCAN+rVV10 single point with band energies, 2 runs (6 atoms, 24 k-points, bands at 69 k-points, cell with vacuum): 10 to 16 s each on 16 vCPUs (AMD EPYC).", "r²SCAN+rVV10 single point with band energies, 2 runs (6 atoms, 24 k-points, bands at 53 k-points, cell with vacuum): 28 to 31 s each on 4 vCPUs (AMD EPYC).", "HSE06 single point with band energies (6 atoms, 70 k-points, bands at 6 k-points): 30 s on 32 vCPUs (AMD EPYC).", "HSE06 single point with band energies (6 atoms, 135 k-points, bands at 7 k-points): 37 s on 16 vCPUs (AMD EPYC).", "r²SCAN+rVV10+SOC single point with band energies (6 atoms, 16 k-points, bands at 13 k-points, cell with vacuum): 15 s on 16 vCPUs (AMD EPYC).", "Together these used 56 vCPU-minutes."]}}